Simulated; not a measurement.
{"formula": "Cs3Ca2NpS6", "space_group": "C2/m", "property": "magnetic ordering temperature, exchange couplings and magnons", "method": {"name": "r²SCAN+rVV10 fit to collinear orders' energies, with a classical Monte Carlo", "program": "The DFT code and UppASD 6.0.2", "known_error": "Our tests had too few crystals with such spins to give its error."}, "notes": ["These values belong to the calculated collinear order, which may well not be the real one, and another order would have others.", "The couplings are from the energies of collinear orders, with the relaxed crystal held. 10 runs were made, in cells of up to 24 atoms. The k-meshes have 30 to 32 points. The order's distortion, which is averaged out of the structure, is left out of these runs too. It lowers the calculated order, so the model can understate that order's stability and its ordering temperature.", "The Curie–Weiss temperature is much rougher than an ordering temperature, and can have the wrong sign where couplings compete.", "With the same couplings, quantum spins S would have mean-field and Curie–Weiss temperatures (S + 1)/S times as large as these classical ones.", "The remaining notes are on the crystal's structure and ground state.", "A partly filled 5f shell has several states in r²SCAN, and a calculation can end in one that is up to 0.1 eV per atom above the lowest, with another gap and another ranking of the magnetic orders.", "The ground state's moments on neptunium are the spins alone, without the orbital moments that spin–orbit coupling brings. The real moments on neptunium, and their order, may be quite different, or they may vanish.", "r²SCAN puts the filled 5f levels of neptunium too high and the empty ones too low, so the real gap may be much wider than r²SCAN's.", "r²SCAN+rVV10 can choose the wrong magnetic order, or give one to a crystal that really has none."], "caution": "Some of these results are doubtful; see the notes after them.", "structure": {"cell": {"a": 7.109, "b": 12.33, "c": 8.315, "beta": 106.53}, "sites": [["Cs", "2a", 0, 0, 0], ["Cs", "4g", 0, 0.3253, 0], ["Ca", "4h", 0, 0.1658, 0.5], ["Np", "2d", 0, 0.5, 0.5], ["S", "4i", 0.2529, 0, 0.6863], ["S", "8j", 0.2151, 0.3446, 0.6813]], "relaxed_in": "r²SCAN+rVV10", "starting_structure": "a calculated one from the Alexandria database"}, "values": {"curie_temperature_K": null}, "ground_state": {"method": "r²SCAN+rVV10", "program": "dft", "energy_above_hull_meV_per_atom": 15, "magnetic_order": "ferromagnetic", "kind_of_order_is_decided_in_this_method": false}, "notes_on_the_results": {"notes": ["Because of the f moments of Np, none of the figures below is given as a value.", "They are fitted to E = −Σ J e·e over pairs of unit vectors, so a positive J favours parallel spins. There are 4 couplings, out to 9.3 Å, which take in those of longer bonds. The fit misses the energies by 0.23 meV per spin, where those energies span 32 meV per spin. The spins are Np 2.0 μB, by the orders' net moments. Spin–orbit coupling is left out, and the functional describes the f moments of Np badly, so what follows may be far from the truth. One of the orders lies 32 meV per spin below the calculated order.", "The chief couplings in meV, each with the first atom's number of such neighbours: Np–Np −7.9 (2 at 7.11 Å), −0.16 (4 at 7.11 Å), +8.1 (2 at 8.31 Å), −8.1 (2 at 9.28 Å).", "All of one atom's couplings add up to: Np −16.3 meV.", "Cooled in UppASD, the model ends in a spiral or canted state, 32 meV per spin below this order. In that state the Np–Np pairs at 7.11 Å that are parallel in this order have a mean cosine of −0.34, and the Np–Np pairs at 9.28 Å that are parallel in this order have a mean cosine of −1.00.", "In a classical Monte Carlo (UppASD) the cooled state orders at 87 K, against 187 K in mean field. That state isn't the collinear order that was calculated. In one direction its order has next to no stiffness, since its layers or chains are hardly coupled or since couplings cancel, and a lone layer or chain of such spins never quite orders. So the Monte Carlo's figure is only an estimate: the temperature at which the order spreads across the finite sample that was simulated, or across one of its layers. Whether and where the real crystal orders would depend on its anisotropy and on quantum fluctuations, which are left out. The Curie–Weiss temperature is −63 K for these classical spins.", "The remaining notes are on the crystal's structure and ground state.", "The magnetic order is undecided, since the lowest states are too close to rank with confidence.", "The gap depends on the order: in r²SCAN+rVV10 and on the same k-points, another state, with opposed spins and no net moment, has a gap that is 0.08 eV wider.", "A distortion to a lower symmetry strains the crystal by up to 0.3% and shifts atoms by up to 0.01 Å, which is averaged out in the structure that is given."]}, "run_times": {"this_property": ["r²SCAN+rVV10 single point, 10 runs (24 atoms, spin-polarised): from 49 s (30 k-points) to 2.8 min (32 k-points) on 16 vCPUs (Intel Xeon), summing to 20 min.", "UppASD, classical Heisenberg Monte Carlo temperature scan with the model's ground state (2 spins and 10 couplings per cell, supercells of some thousands of spins): 33 s on 16 vCPUs (AMD EPYC).", "Together these used 5.4 vCPU-hours."]}}